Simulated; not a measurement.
{"formula": "PbReO4Cl", "space_group": "Pmn2_1", "property": "spontaneous polarisation and its reversal", "method": {"name": "r²SCAN, by the Berry phase along a path from a relaxed non-polar structure, at 0 K", "program": "The DFT code, with our own scripts for that structure, the path, the branch and the barrier", "known_error": "In our tests on 22 ferroelectric phases, the polarisation at 0 K was typically 28% from the one measured at finite temperature and usually too high, by half or more in all five with barriers under 5 meV per atom. At worst it was 6.6 times the measured one in SrBi₂Ta₂O₉ and 3.5 times in Sn₂P₂S₆, or 1.9 and 2.3 times other published values, which we took up only after seeing those misses. No measurement tests the barrier or the field."}, "notes": ["The polarisation is the change from the reference, a non-polar structure halfway to the reversed crystal, on the one branch that the Berry phase follows over 10 points of a path from there to the crystal, which are interpolated and not relaxed. It is the charge that this route carries, and one that moves other atoms, or turns whole molecules, can give another size or the opposite sign.", "The reference was relaxed with its symmetry held, and is given with its own axes, origin and order of sites.", "The shifts of the crystal's sites run from the reference to the crystal, and are measured from the mean of the O atoms.", "The reference is the top of the path. Another route could be easier.", "The ideal field comes from the path's steepest slope of the energy against the polarisation, with the whole crystal turning over at once. Real crystals switch at far lower fields, by moving the walls between domains, if they don't break down first.", "Where a cation has a lone pair, as Pb, Bi and Sn can, r²SCAN can greatly overstate the polar distortion, as it did in PbTiO₃ and Sn₂P₂S₆.", "The values leave out spin–orbit coupling.", "The remaining notes are on the crystal's structure and ground state.", "The gap in r²SCAN is typically 20 to 30% too narrow, by our tests.", "With spin–orbit coupling a gap in r²SCAN is usually too narrow, so it needn't be nearer the real one than the gap without."], "caution": "Some of these results are doubtful; see the notes after them.", "structure": {"cell": {"a": 5.718, "b": 9.446, "c": 4.516}, "sites": [["Pb", "2a", 0, 0.1774, 0], ["Re", "2a", 0, 0.6301, 0.0079], ["O", "2a", 0, 0.4559, 0.8926], ["O", "2a", 0, 0.6291, 0.3868], ["O", "4b", 0.2483, 0.2807, 0.3981], ["Cl", "2a", 0, 0.9632, 0.4337]], "relaxed_in": "r²SCAN", "starting_structure": "a measured one from the Crystallography Open Database"}, "values": {"spontaneous_polarisation_μC_per_cm2": 70.1, "switching_barrier_upper_bound_meV_per_atom": 84.3, "polar_well_depth_upper_bound_meV_per_atom": 84.3, "ideal_switching_field_upper_bound_MV_per_cm": 17.9, "its_components_along_the_axes_μC_per_cm2": {"c": 70.1}, "quanta_between_branches_μC_per_cm2": {"c": 29.7}, "shifts_along_the_polarisation_Å": {"Pb": 0.48, "Re": 0.51, "O1": -0.01, "O2": -0.03, "O3": 0.02, "Cl": 0.18}, "reference_band_gap_eV": 1.59, "reference_energy_above_the_crystal_meV_per_atom": 84.3, "reference_structure": {"space_group": "Pmmn", "origin_choice": 2, "cell": {"a": 3.814, "b": 6.031, "c": 10.049}, "sites": [["Pb", "2a", 0.25, 0.25, 0.1766], ["Re", "2a", 0.25, 0.25, 0.6394], ["O", "2a", 0.25, 0.25, 0.4686], ["O", "2b", 0.25, 0.75, 0.3548], ["O", "4e", 0.25, 0.5069, 0.7232], ["Cl", "2b", 0.25, 0.75, 0.037]]}}, "ground_state": {"method": "r²SCAN", "program": "dft", "energy_above_hull_meV_per_atom": 0, "magnetic_order": "none"}, "notes_on_the_results": {"notes": ["The path has a gap at every point that was calculated.", "The search went on to far references, which take a large shear, or a shift of over 1.2 Å for some atom or 0.56 Å as a root mean square, but any that DFT was given couldn't be relaxed, or changed too far as it relaxed.", "Of three far references that were found, DFT was given only the nearest two."]}, "run_times": {"this_property": ["r²SCAN relaxation, 3 runs (14 atoms): from 13 s (24 k-points, 2 steps) to 28 s (40 k-points, 12 steps) on 4 vCPUs (AMD EPYC), summing to 60 s.", "r²SCAN relaxation, 7 runs (14 atoms): from 10 s (160 k-points, 2 steps) to 54 s (128 k-points, 11 steps) on 16 vCPUs (AMD EPYC), summing to 2.7 min.", "r²SCAN single point with band energies (14 atoms, 40 k-points, bands at 80 k-points): 9 s on 16 vCPUs (AMD EPYC).", "r²SCAN single point with band energies, 2 runs (14 atoms, 40 k-points): 10 s (bands at 32 k-points) and 12 s (bands at 10 k-points) on 4 vCPUs (AMD EPYC).", "r²SCAN single point with Berry-phase polarisation, 12 runs (14 atoms, 216 k-points): 55 s to 3.5 min each on 4 vCPUs (AMD EPYC), summing to 17 min.", "The learned potential PET-OMat, screening of polarisation-switching paths (14 atoms, 3 paths): 23 s on 4 vCPUs (AMD EPYC).", "Together these used 2.0 vCPU-hours."]}}